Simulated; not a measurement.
{"formula": "RbUBr6", "space_group": "R-3", "property": "magnetic ground state among collinear orders", "method": {"name": "r²SCAN+rVV10", "program": "dft", "known_error": "On compounds of Ce, Yb and the actinides in our tests, it told rightly whether a magnet has a net moment or is an antiferromagnet in 29 of 41, and gave moments to 30 of 43 that have no magnetic order. Its competing phases and elements may have used any of our builds. Put on one zero, their energies agreed within 0.13 meV per atom in nine of ten, but about one magnetic run in fifty ended in another state."}, "notes": ["The moments are spins alone, and a site's is that within a sphere whose radius is about 0.4 of its atom's shortest bond.", "The values with spin–orbit coupling rest on a further run, with no atom moved and the spins started along c. All the others leave it out. A small change in an actinide's spin doesn't show that the coupling matters little.", "A partly filled 5f shell has several states in r²SCAN, and a calculation can end in one that is up to 0.1 eV per atom above the lowest, with another gap and another ranking of the magnetic orders. An order of the 5f electrons can distort a crystal far more here than it really does: in our tests it strained a cubic one by 3.5%.", "The moments on uranium are the spins alone, without the orbital moment, which opposes the spin and is usually as large or larger. The real moments on uranium, and their order, may be quite different, or they may vanish.", "r²SCAN puts the filled 5f levels of uranium too high and the empty ones too low, so the real gap may be much wider than r²SCAN's, as it was by 1.5 to 2 eV in our tests of three dioxides.", "With spin–orbit coupling a gap in r²SCAN+rVV10 is usually too narrow, so it needn't be nearer the real one than the gap without."], "caution": "Some of these results are doubtful; see the notes after them.", "values": {"magnetic_order": "antiferromagnetic", "kind_of_order_is_decided_in_this_method": true, "net_moment_μB_per_formula_unit": 0.0, "site_moments_μB": {"U": [1.2, -1.2], "Br": [0.04, -0.04]}, "with_spin_orbit": {"sizes_of_spin_moments_μB": {"U": 1.09}}, "without_it_on_the_same_k_points": {"sizes_of_spin_moments_μB": {"U": 1.2}}, "list_of_orders_from_another_structure_or_filling": [{"order": "spins opposed in 2/3 of the U–U pairs at 6.72 Å", "energy_meV_per_magnetic_atom": -1.7}, {"order": "the ground state's order (spins opposed in 1/3 of the U–U pairs at 6.72 Å)", "energy_meV_per_magnetic_atom": -1.6}, {"order": "spins opposed in all of the U–U pairs at 6.72 Å", "energy_meV_per_magnetic_atom": -0.4}, {"order": "parallel spins", "energy_meV_per_magnetic_atom": 0}]}, "structure": {"cell": {"a": 10.16, "c": 9.24}, "sites": [["Rb", "3a", 0, 0, 0], ["U", "3b", 0, 0, 0.5], ["Br", "18f", 0.0565, 0.2362, 0.6709]], "relaxed_in": "r²SCAN+rVV10", "starting_structure": "a calculated one from the Alexandria database"}, "ground_state": {"method": "r²SCAN+rVV10", "program": "dft", "energy_above_hull_meV_per_atom": 0}, "notes_on_the_results": {"notes": ["By their coarse meshes of k-points, the list's energies can be several meV off.", "The runs in the list of orders had another structure, spin state or filling of the orbitals than the ground state, so their energies don't measure the coupling of its spins.", "The crystal's relaxation began in space group C2/m with 8 atoms in the primitive cell, and didn't keep that symmetry, though it ended within 0.03 Å of some that it had lacked.", "Spins are opposed in 1/3 of the U–U pairs at 6.63 Å and in 2/3 at 8.51 Å. The spins form alternating (0 1 −1) layers, 6.4 Å apart. With its spins parallel, the net moment is 1.00 μB per formula unit, which counts the spin outside the spheres too.", "This is the lowest state found from nine collinear starts. The list's distances and energies, per U, are from rougher runs with fewer k-points, on the structure to which parallel spins first relaxed. With the two compared states relaxed and with the full k-points, this state lies 1.0 meV per U below parallel spins. The order that is lowest in the list was relaxed too, and ended clearly higher. The list leaves out the state without moments, which lies at +678.", "Parallel spins gain 121 meV per U by a distortion that changes the crystal's symmetry, to which an opposed order led, and the comparison allows for that. Much of that gain may come from another filling of the f orbitals, and not from the atoms' moves."]}}